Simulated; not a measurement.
{"formula": "Pd2Ag3Au4", "space_group": "C2/m", "property": "electric field gradients and quadrupole couplings", "method": {"name": "r²SCAN", "program": "our DFT code", "known_error": "These runs use's own PAW data, which differ from the ground state's."}, "notes": ["The gradients are for atoms at rest. Vzz is the tensor's principal value of largest size. A coupling is the size of eQVzz/h, for the isotope's tabulated quadrupole moment Q (Stone, IAEA, INDC(NDS)-0833, 2021). A site's number counts its element's sites in the structure's order.", "Spin–orbit coupling is left out, which can move the gradients at and beside Au. In our tests it moved some heavy elements' by next to nothing, and Bi's in Bi₂Se₃ by over half."], "caution": "Some of these results are doubtful; see the notes after them.", "structure": {"cell": {"a": 9.04, "b": 4.063, "c": 8.649, "beta": 108.02}, "sites": [["Pd", "4i", 0.3329, 0, 0.7781], ["Ag", "2a", 0, 0, 0], ["Ag", "4i", 0.3322, 0, 0.4442], ["Au", "4i", 0.0004, 0, 0.3319], ["Au", "4i", 0.3332, 0, 0.1116]], "relaxed_in": "r²SCAN", "starting_structure": "a calculated one from the Alexandria database"}, "values": {"sites": {"Pd": {"Vzz_1e21_V_per_m2": -1.08, "asymmetry": 0.29, "isotope": "105Pd", "quadrupole_coupling_size_MHz": 17.2, "highest_NQR_line_MHz": 5.07}, "Ag1": {"Vzz_1e21_V_per_m2": 0.83, "asymmetry": 0.45}, "Ag2": {"Vzz_1e21_V_per_m2": -1.26, "asymmetry": 0.99}, "Au1": {"Vzz_1e21_V_per_m2": -1.29, "asymmetry": 0.86, "Vzz_axis": "at 14° to its shortest bond (to Ag)", "isotope": "197Au", "quadrupole_coupling_size_MHz": 17.1, "highest_NQR_line_MHz": 9.56}, "Au2": {"Vzz_1e21_V_per_m2": 1.05, "asymmetry": 0.49, "Vzz_axis": "at 41° to its shortest bond (to Ag)", "isotope": "197Au", "quadrupole_coupling_size_MHz": 13.9, "highest_NQR_line_MHz": 7.21}}}, "ground_state": {"method": "r²SCAN", "program": "our DFT code", "energy_above_hull_meV_per_atom": 2, "magnetic_order": "none"}, "notes_on_the_results": {"notes": ["At Au1, a coarser mesh of k-points changes the gradient by 12%.", "At Au2, a coarser mesh of k-points changes the gradient by 9%.", "By Löwdin's projections in our DFT code, Au1's d orbitals hold 9.78 electrons, and dxy + dx²−y² − (dxz + dyz)/2 − dz² is 0.00, with z along the axis of Vzz; Au2's d orbitals hold 9.78 electrons, and dxy + dx²−y² − (dxz + dyz)/2 − dz² is −0.01, with z along the axis of Vzz. These counts move charge from anions to cations, so they compare only between sites with like neighbours, and to about 0.03 electron. A positive imbalance makes Vzz more positive, but uneven p orbitals, which aren't counted, often outweigh it.", "The gradient at Pd is what is left of large parts that cancel. In our repeats of gradients over 0.3 × 10²¹ V/m² that passed our other checks, our DFT code's and VASP's sizes differed by over a quarter at 3 of 36 sites of Pd.", "The gradient at Au1 and Au2 is less sure than the known error says. Those of linear gold(I) were 11 to 38% too small, and those of square-planar gold(III) up to 1.9 mm/s off, most of all where the measured one is near zero.", "At Pd, Ag1 and Ag2, a coarser mesh of k-points may change the gradient by up to a quarter, or by 0.04 × 10²¹ V/m² where it is small.", "Where the asymmetry is near 1, Vzz's sign and axis say little."]}, "run_times": {"this_property": ["Our DFT code, r²SCAN single point with electric field gradients (9 atoms, 2,560 k-points): 48 s on 16 vCPUs (Intel Xeon).", "Our DFT code, r²SCAN single point with electric field gradients on a coarser k-mesh as a check (9 atoms, 1,296 k-points): 31 s on 16 vCPUs (Intel Xeon).", "Our DFT code, r²SCAN single point (9 atoms, 576 k-points): 10 s on 16 vCPUs (AMD EPYC).", "Together these used 24 vCPU-minutes."]}}